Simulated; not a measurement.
{"material": "NbGe₂ on InAs(001)", "family": "semiconductors under one contact", "design": {"semiconductor": "InAs", "face": "(001)", "contact": "NbGe2"}, "name": "NbGe₂ on InAs(001)", "semiconductor": "InAs", "semiconductor_face": "(001)", "contact": "NbGe2", "contact_structure": "CrSi₂ type", "contact_space_group": "P6_222", "spin": "none, so any magnetic order is left out", "terminating_element": null, "segregated_element": null, "method": "Periodic cells of alternating semiconductor and contact, each with two interfaces and its own orientation of the contact, which takes the strain. The learned potential PET-MAD chose each cell's endings and arrangement. Our DFT code then relaxed all but the semiconductor's middle in r²SCAN (PAW, 480 eV). A barrier joins r²SCAN's Fermi level to the bulk's HSE06 band edges through the electrostatic potential in that middle, with spin–orbit coupling in the valence edge. It and the interface energy are means of the cell's two interfaces. The interface energy is against the bulk semiconductor and the strained contact, whose strain energy is the learned potential's, at the chemical potentials given, which are in the middle of any range that is left free, and against the pure element for any added atoms. That with no reservoir has each cell at the potentials that favour it least, of those that the two crystals allow. A relaxation has settled once its forces are under 0.12 eV/Å and the next step promises under 0.03 eV, or once they are under 0.35 eV/Å and two steps have gained under 0.03 eV.", "check_against_measurements": {"summary": "The calculated electron barriers were compared with 84 published values, for cleanly laid metals and a few silicides on 16 semiconductors, and their difference between two semiconductors under one contact was 0.42 eV off (root mean square), or 0.38 eV without two partly finished cases. Diamond, SiC, GaN and ZnO were then set aside, as their barriers had been 0.6 to 1.2 eV off in separate checks of changing the contact, and on the other eleven it was 0.30 eV off, against 0.58 eV for predicting none, with barriers that were 0.16 eV too low on average, and nearly 0.4 eV on ZnS, ZnTe and CdTe. The difference between two contacts on one III–V crystal was worse than predicting none, and so was that between two nitrides or other such compounds on Si or Ge. On Ge, counting a later comparison, six of the seven contacts that were calculated under 0.35 eV measure 0.49 to 0.60. The ordered alloys, InAs, GaSb, AlSb, AlP, BP, BAs, BeTe, CdSe, the polar faces of CdS, compound contacts on any of these but Si and Ge, hole barriers, interface energies and the effect of changing the face are unchecked.", "properties": {"electron barrier": {"bar": "missed, with an error in a change of 0.42 eV, against a bar of 0.40 and 1.50 for predicting no change, once two partly finished cases are counted", "least_change_taken_as_resolved": "0.45 eV"}}, "failed": {"a barrier's change between two contacts on one III–V crystal": "an error in a change of 0.22 eV, against a bar of 0.40 and 0.17 for predicting no change", "a barrier's change between two nitrides or other such compounds on Si or Ge": "an error in a change of 0.36 eV, against a bar of 0.40 and 0.26 for predicting no change"}}, "notes": ["with one cell, the barrier is that of the arrangement found, and another search could give a different one", "arsenic's chemical potential is against its layers as r²SCAN relaxed them, which lie much further apart than in grey arsenic", "every interface is clean and at 0 K; the search lets the outer 3 to 4 Å of each crystal mix, which for a reactive metal can take up most or all of the contact, as that may be only 11 Å thick", "the search is short and can miss the lowest arrangement, and the barriers have no image lowering or band bending", "the k-mesh is shifted to leave out the zone's centre, so states at a band's very edge aren't sampled; a negative barrier means that the Fermi level lies in the band, and its size is rough", "VASP supplied the band edges' small steps from the k-mesh to the true extrema, and the spin–orbit shift"], "caution": "Some of these results are doubtful; see the notes after them.", "electron_barrier_eV": -0.6, "hole_barrier_eV": 0.85, "hse06_band_gap_eV": 0.25, "interface_energy_J_per_m2": 1.28, "interface_energy_with_no_reservoir_J_per_m2": 1.54, "values_are": "means over the cells", "cells_without_a_result": 0, "barrier_standard_error_eV": 0.14, "barrier_standard_error_is": "from the 0.14 eV by which such a contact's cells usually scatter", "chemical_potentials_against_the_elements_eV": {"In": -0.39, "As": -0.39, "Nb": -0.49, "Ge": -0.25}, "cells": [{"contact_face": "(0001)", "contact_strains_percent": [4.1, 0.2], "area_angstrom2": 111.9, "formula": "As55Ge60In48Nb32", "electron_barrier_eV": -0.6, "hole_barrier_eV": 0.85, "interface_energy_J_per_m2": 1.28, "k_mesh": [4, 2, 1], "largest_force_eV_per_angstrom": 0.113, "relaxation_settled": true, "thickest_mixed_layer_angstrom": 0.2, "contact_atoms": 92, "contact_atoms_over_3.6_angstrom_from_the_semiconductors": 60, "structure_from_the_learned_potential": {"lattice_angstrom": [[-8.638, 0.0, 0.0], [-4.319, -12.957, 0.0], [4.359, 4.364, 39.948]], "species": ["Ge", "Ge", "Nb", "Nb", "Nb", "Ge", "Ge", "Nb", "Nb", "Ge", "Ge", "Ge", "Ge", "Ge", "Ge", "Nb", "Nb", "Nb", "Nb", "Ge", "Ge", "Ge", "Ge", "Ge", "Ge", "Nb", "Ge", "Ge", "Ge", "Ge", "As", "As", "As", "Nb", "As", "As", "As", "As", "In", "In", "In", "In", "In", "In", "As", "As", "As", "As", "As", "As", "In", "In", "In", "In", "In", "In", "As", "As", "As", "As", "As", "As", "In", "In", "In", "In", "In", "In", "As", "As", "As", "As", "As", "As", "In", "In", "In", "In", "In", "In", "As", "As", "As", "As", "As", "As", "In", "In", "In", "In", "In", "In", "As", "As", "As", "As", "As", "As", "In", "In", "In", "In", "In", "In", "As", "As", "As", "As", "As", "As", "In", "In", "In", "In", "In", "In", "As", "As", "As", "As", "As", "As", "In", "In", "In", "In", "In", "In", "As", "As", "As", "As", "Nb", "As", "As", "Ge", "Ge", "Ge", "Ge", "Ge", "Ge", "Nb", "Nb", "Nb", "Ge", "Ge", "Ge", "Ge", "Nb", "Nb", "Nb", "Nb", "Nb", "Nb", "Nb", "Ge", "Ge", "Ge", "Ge", "Ge", "Ge", "Ge", "Ge", "Ge", "Ge", "Ge", "Ge", "Ge", "Ge", "Ge", "Ge", "Ge", "Ge", "Ge", "Ge", "Nb", "Nb", "Nb", "Nb", "Nb", "Ge", "Ge", "Ge", "Ge", "Ge", "Ge", "Ge", "Ge", "Ge", "Ge", "Nb", "Nb", "Nb", "Nb", "Nb"], "cartesian_positions_angstrom": [[-1.476, -2.302, -17.604], [-7.18, -2.279, -17.594], [-4.341, -12.664, -17.562], [-4.334, -2.302, -17.559], [-4.331, -7.47, -17.542], [-10.108, -7.482, -17.549], [-2.869, -4.841, -17.55], [-8.644, -10.069, -17.527], [-8.636, -4.878, -17.533], [-5.829, -10.099, -17.527], [-7.14, -7.451, -17.533], [-11.501, -10.072, -17.53], [-5.785, -4.908, -17.527], [-10.124, -12.71, -17.485], [-7.183, -12.656, -17.459], [-8.652, -2.266, -15.417], [-8.635, -7.432, -15.382], [-4.336, -10.156, -15.361], [-4.308, -4.826, -15.322], [-5.877, -2.402, -15.316], [-2.78, -2.421, -15.311], [-2.892, -7.435, -15.307], [-10.065, -10.117, -15.254], [-11.495, -12.681, -15.24], [-5.82, -12.69, -15.236], [-8.669, -12.742, -15.24], [-5.81, -7.567, -15.196], [-10.139, -4.893, -15.194], [-7.144, -9.99, -15.18], [-7.109, -4.954, -15.158], [-4.308, -1.81, -13.284], [-8.645, -4.206, -13.278], [-4.268, -6.5, -13.168], [-10.833, -8.719, -13.15], [-8.674, -11.051, -13.135], [-4.245, -10.517, -12.867], [-8.628, -1.794, -12.863], [-8.629, -7.368, -12.841], [-6.357, -2.152, -11.491], [-2.104, -6.238, -11.509], [-2.267, -2.017, -11.472], [-6.514, -10.749, -11.456], [-6.398, -6.61, -11.457], [-10.754, -11.084, -11.351], [-10.829, -8.65, -10.096], [-6.45, -4.364, -10.028], [-6.512, -12.886, -9.888], [-2.183, -4.199, -9.932], [-6.476, -8.674, -9.858], [-6.44, -0.14, -9.772], [-8.706, -8.609, -8.457], [-8.601, -4.311, -8.441], [-4.278, -8.684, -8.425], [-4.355, -4.356, -8.395], [-4.362, -12.972, -8.353], [-8.594, -12.931, -8.28], [-8.648, -6.466, -6.912], [-8.637, -2.188, -6.881], [-4.308, -6.518, -6.898], [-4.316, -2.194, -6.872], [-8.65, -10.734, -6.869], [-4.308, -10.807, -6.871], [-6.478, -10.797, -5.344], [-6.478, -6.478, -5.344], [-10.797, -10.797, -5.344], [-2.16, -6.478, -5.344], [-2.16, -2.16, -5.344], [-6.478, -2.16, -5.344], [-6.478, -8.638, -3.818], [-6.478, -4.319, -3.818], [-10.797, -8.638, -3.818], [-2.16, -4.319, -3.818], [-2.16, 0.0, -3.818], [-6.478, 0.0, -3.818], [0.0, 0.0, -2.29], [-4.319, -8.638, -2.29], [-4.319, 0.0, -2.29], [-8.638, -8.638, -2.29], [-8.638, -4.319, -2.29], [-4.319, -4.319, -2.29], [-4.319, -10.797, -0.764], [-4.319, -6.478, -0.764], [-8.638, -10.797, -0.764], [-8.638, -6.478, -0.764], [-8.638, -2.16, -0.764], [-4.319, -2.16, -0.764], [-6.478, -2.16, 0.764], [-10.797, -10.797, 0.764], [-2.16, -2.16, 0.764], [-6.478, -10.797, 0.764], [-6.478, -6.478, 0.764], [-10.797, -6.478, 0.764], [-6.478, 0.0, 2.29], [-10.797, -8.638, 2.29], [-2.16, 0.0, 2.29], [-6.478, -8.638, 2.29], [-6.478, -4.319, 2.29], [-2.16, -4.319, 2.29], [-4.319, -4.319, 3.818], [-4.319, 0.0, 3.818], [-8.638, -4.319, 3.818], [0.0, 0.0, 3.818], [-4.319, -8.638, 3.818], [-8.638, -8.638, 3.818], [-4.319, -2.16, 5.344], [-8.638, -10.797, 5.344], [-8.638, -2.16, 5.344], [-4.319, -10.797, 5.344], [-4.319, -6.478, 5.344], [-8.638, -6.478, 5.344], [-2.152, -6.46, 6.857], [-2.154, -2.137, 6.875], [-6.484, -6.387, 6.893], [-6.483, -2.241, 6.908], [-10.798, -10.71, 6.798], [-6.479, -10.89, 6.799], [-6.482, -8.706, 8.211], [-10.742, -12.883, 8.252], [-10.831, -8.618, 8.411], [-2.004, -4.306, 8.454], [-6.473, -12.944, 8.482], [-6.826, -4.33, 8.581], [-4.368, -4.286, 9.501], [-8.575, -8.673, 9.754], [-12.825, -12.93, 9.817], [-4.431, -8.756, 9.811], [-8.707, -12.83, 9.897], [-9.899, -4.354, 11.065], [-8.071, -2.17, 11.252], [-4.832, -6.6, 11.296], [-8.087, -6.634, 11.325], [-4.802, -2.022, 11.367], [-6.518, -4.374, 11.448], [-4.251, -10.831, 11.535], [-8.914, -10.631, 11.686], [-3.427, -6.968, 13.294], [-0.746, -1.719, 13.327], [-3.344, -1.884, 13.349], [-9.455, -7.002, 13.361], [-4.83, -4.372, 13.43], [-7.566, -9.509, 13.444], [-6.428, -6.976, 13.44], [-6.51, -1.811, 13.442], [-10.916, -9.688, 13.477], [-9.536, -12.33, 13.487], [-4.971, -9.399, 13.523], [-12.21, -12.315, 13.547], [-8.016, -4.426, 13.543], [-6.315, -12.086, 13.539], [-2.126, -4.412, 13.76], [-8.622, -8.311, 15.658], [-4.255, -0.512, 15.671], [-4.283, -5.722, 15.705], [-4.306, -10.88, 15.707], [-8.624, -3.062, 15.717], [-5.708, -3.15, 15.63], [-7.154, -5.667, 15.673], [-10.054, -10.884, 15.653], [-2.84, -8.29, 15.697], [-7.168, -10.868, 15.683], [-1.422, -0.516, 15.718], [-5.747, -8.233, 15.748], [-7.142, -0.573, 15.753], [-10.067, -5.81, 15.791], [-2.829, -3.024, 15.802], [-2.85, -5.728, 17.966], [-7.13, -3.154, 17.93], [-2.827, -0.524, 17.934], [-11.464, -10.918, 17.935], [-7.167, -8.305, 17.93], [-1.407, -3.108, 17.968], [-5.724, -0.501, 17.929], [-5.745, -10.852, 17.946], [-10.068, -8.3, 17.919], [-5.747, -5.669, 17.948], [-8.59, -5.706, 17.967], [-4.31, -3.109, 17.972], [-8.6, -0.515, 17.968], [-8.616, -10.882, 17.928], [-4.292, -8.291, 17.97], [-5.001, -4.416, 20.198], [-0.684, -1.802, 20.186], [-9.311, -12.186, 20.173], [-5.015, -9.584, 20.189], [-9.343, -6.998, 20.18], [-7.88, -4.407, 20.198], [-3.558, -1.813, 20.19], [-12.203, -12.181, 20.178], [-7.892, -9.588, 20.166], [-3.558, -7.019, 20.215], [-2.128, -4.41, 20.174], [-6.444, -1.817, 20.164], [-6.442, -12.186, 20.154], [-10.78, -9.575, 20.161], [-6.442, -7.007, 20.182]]}, "structure_relaxed_in_r2scan": {"lattice_angstrom": [[-8.638, 0.0, 0.0], [-4.319, -12.957, 0.0], [4.367, 4.346, 39.971]], "species": ["Ge", "Ge", "Nb", "Nb", "Nb", "Ge", "Ge", "Nb", "Nb", "Ge", "Ge", "Ge", "Ge", "Ge", "Ge", "Nb", "Nb", "Nb", "Nb", "Ge", "Ge", "Ge", "Ge", "Ge", "Ge", "Nb", "Ge", "Ge", "Ge", "Ge", "As", "As", "As", "Nb", "As", "As", "As", "As", "In", "In", "In", "In", "In", "In", "As", "As", "As", "As", "As", "As", "In", "In", "In", "In", "In", "In", "As", "As", "As", "As", "As", "As", "In", "In", "In", "In", "In", "In", "As", "As", "As", "As", "As", "As", "In", "In", "In", "In", "In", "In", "As", "As", "As", "As", "As", "As", "In", "In", "In", "In", "In", "In", "As", "As", "As", "As", "As", "As", "In", "In", "In", "In", "In", "In", "As", "As", "As", "As", "As", "As", "In", "In", "In", "In", "In", "In", "As", "As", "As", "As", "As", "As", "In", "In", "In", "In", "In", "In", "As", "As", "As", "As", "Nb", "As", "As", "Ge", "Ge", "Ge", "Ge", "Ge", "Ge", "Nb", "Nb", "Nb", "Ge", "Ge", "Ge", "Ge", "Nb", "Nb", "Nb", "Nb", "Nb", "Nb", "Nb", "Ge", "Ge", "Ge", "Ge", "Ge", "Ge", "Ge", "Ge", "Ge", "Ge", "Ge", "Ge", "Ge", "Ge", "Ge", "Ge", "Ge", "Ge", "Ge", "Ge", "Nb", "Nb", "Nb", "Nb", "Nb", "Ge", "Ge", "Ge", "Ge", "Ge", "Ge", "Ge", "Ge", "Ge", "Ge", "Nb", "Nb", "Nb", "Nb", "Nb"], "cartesian_positions_angstrom": [[-1.463, -2.273, -17.603], [-7.2, -2.24, -17.596], [-4.36, -12.629, -17.5], [-4.338, -2.281, -17.568], [-4.337, -7.399, -17.558], [-10.108, -7.478, -17.551], [-2.878, -4.793, -17.555], [-8.673, -10.037, -17.534], [-8.633, -4.844, -17.511], [-5.857, -10.081, -17.508], [-7.161, -7.391, -17.535], [-11.517, -10.004, -17.512], [-5.768, -4.868, -17.543], [-10.138, -12.689, -17.492], [-7.241, -12.627, -17.462], [-8.654, -2.29, -15.427], [-8.664, -7.398, -15.375], [-4.356, -10.117, -15.363], [-4.301, -4.763, -15.321], [-5.888, -2.35, -15.361], [-2.772, -2.358, -15.353], [-2.913, -7.38, -15.335], [-10.037, -10.097, -15.225], [-11.482, -12.686, -15.253], [-5.926, -12.594, -15.236], [-8.731, -12.868, -15.2], [-5.812, -7.51, -15.227], [-10.17, -4.881, -15.211], [-7.144, -9.847, -15.148], [-7.084, -4.895, -15.176], [-4.309, -2.081, -13.258], [-8.641, -4.223, -13.328], [-4.267, -6.508, -13.136], [-10.907, -8.653, -13.186], [-8.595, -11.145, -13.118], [-4.216, -10.504, -12.84], [-8.605, -1.741, -12.868], [-8.65, -7.488, -12.789], [-6.362, -2.196, -11.518], [-2.069, -6.2, -11.504], [-2.245, -2.036, -11.524], [-6.481, -10.77, -11.461], [-6.41, -6.624, -11.498], [-10.692, -11.067, -11.366], [-10.836, -8.642, -10.101], [-6.475, -4.39, -10.018], [-6.504, -12.916, -9.901], [-2.165, -4.172, -9.906], [-6.468, -8.68, -9.862], [-6.427, -0.156, -9.808], [-8.706, -8.616, -8.484], [-8.599, -4.323, -8.424], [-4.271, -8.697, -8.436], [-4.36, -4.367, -8.416], [-4.344, -12.98, -8.385], [-8.593, -12.94, -8.304], [-8.648, -6.488, -6.896], [-8.636, -2.182, -6.868], [-4.31, -6.525, -6.89], [-4.316, -2.199, -6.867], [-8.648, -10.74, -6.867], [-4.308, -10.819, -6.865], [-6.478, -10.797, -5.344], [-6.478, -6.478, -5.344], [-10.797, -10.797, -5.344], [-2.16, -6.478, -5.344], [-2.16, -2.16, -5.344], [-6.478, -2.16, -5.344], [-6.478, -8.638, -3.818], [-6.478, -4.319, -3.818], [-10.797, -8.638, -3.818], [-2.16, -4.319, -3.818], [-2.16, 0.0, -3.818], [-6.478, 0.0, -3.818], [0.0, 0.0, -2.29], [-4.319, -8.638, -2.29], [-4.319, 0.0, -2.29], [-8.638, -8.638, -2.29], [-8.638, -4.319, -2.29], [-4.319, -4.319, -2.29], [-4.319, -10.797, -0.764], [-4.319, -6.478, -0.764], [-8.638, -10.797, -0.764], [-8.638, -6.478, -0.764], [-8.638, -2.16, -0.764], [-4.319, -2.16, -0.764], [-6.478, -2.16, 0.764], [-10.797, -10.797, 0.764], [-2.16, -2.16, 0.764], [-6.478, -10.797, 0.764], [-6.478, -6.478, 0.764], [-10.797, -6.478, 0.764], [-6.478, 0.0, 2.29], [-10.797, -8.638, 2.29], [-2.16, 0.0, 2.29], [-6.478, -8.638, 2.29], [-6.478, -4.319, 2.29], [-2.16, -4.319, 2.29], [-4.319, -4.319, 3.818], [-4.319, 0.0, 3.818], [-8.638, -4.319, 3.818], [0.0, 0.0, 3.818], [-4.319, -8.638, 3.818], [-8.638, -8.638, 3.818], [-4.319, -2.16, 5.344], [-8.638, -10.797, 5.344], [-8.638, -2.16, 5.344], [-4.319, -10.797, 5.344], [-4.319, -6.478, 5.344], [-8.638, -6.478, 5.344], [-2.161, -6.474, 6.882], [-2.16, -2.169, 6.882], [-6.478, -6.387, 6.914], [-6.473, -2.252, 6.921], [-10.802, -10.734, 6.824], [-6.474, -10.89, 6.823], [-6.478, -8.705, 8.236], [-10.687, -12.903, 8.261], [-10.89, -8.645, 8.43], [-1.96, -4.325, 8.449], [-6.426, -12.973, 8.442], [-6.766, -4.327, 8.587], [-4.293, -4.293, 9.579], [-8.614, -8.652, 9.74], [-12.783, -12.988, 9.807], [-4.466, -8.788, 9.929], [-8.625, -12.849, 9.924], [-9.88, -4.387, 11.082], [-8.083, -2.196, 11.261], [-4.756, -6.55, 11.301], [-8.141, -6.648, 11.354], [-4.714, -2.058, 11.354], [-6.541, -4.383, 11.476], [-4.46, -10.974, 11.491], [-8.873, -10.638, 11.716], [-3.43, -6.936, 13.338], [-0.77, -1.724, 13.35], [-3.371, -1.895, 13.389], [-9.489, -6.985, 13.408], [-4.877, -4.378, 13.478], [-7.552, -9.455, 13.443], [-6.412, -6.907, 13.459], [-6.496, -1.865, 13.433], [-10.943, -9.662, 13.569], [-9.61, -12.323, 13.459], [-4.98, -9.386, 13.54], [-12.2, -12.264, 13.511], [-8.015, -4.41, 13.559], [-6.286, -12.065, 13.591], [-2.137, -4.399, 13.768], [-8.638, -8.319, 15.659], [-4.244, -0.473, 15.649], [-4.287, -5.712, 15.716], [-4.301, -10.876, 15.7], [-8.634, -3.054, 15.717], [-5.735, -3.133, 15.66], [-7.165, -5.664, 15.697], [-10.051, -10.865, 15.662], [-2.852, -8.237, 15.722], [-7.181, -10.869, 15.679], [-1.418, -0.528, 15.72], [-5.781, -8.255, 15.747], [-7.116, -0.519, 15.731], [-10.082, -5.751, 15.813], [-2.827, -3.026, 15.81], [-2.861, -5.711, 17.988], [-7.137, -3.138, 17.956], [-2.823, -0.529, 17.946], [-11.468, -10.911, 17.953], [-7.171, -8.299, 17.953], [-1.416, -3.08, 17.988], [-5.727, -0.483, 17.933], [-5.762, -10.817, 17.952], [-10.081, -8.258, 17.949], [-5.766, -5.653, 17.972], [-8.604, -5.692, 17.999], [-4.306, -3.096, 17.99], [-8.594, -0.515, 17.969], [-8.617, -10.865, 17.936], [-4.308, -8.271, 17.989], [-5.021, -4.402, 20.22], [-0.701, -1.776, 20.196], [-9.33, -12.174, 20.188], [-5.051, -9.572, 20.206], [-9.376, -6.985, 20.225], [-7.878, -4.401, 20.234], [-3.552, -1.793, 20.212], [-12.186, -12.169, 20.181], [-7.889, -9.565, 20.194], [-3.555, -7.005, 20.231], [-2.131, -4.398, 20.201], [-6.447, -1.796, 20.19], [-6.44, -12.165, 20.17], [-10.79, -9.566, 20.19], [-6.458, -6.991, 20.218]]}}], "notes_on_the_results": {"notes": ["in cell 1 the two interfaces together are rich in the semiconductor's anions, as the search could choose among a face's endings and add atoms; a real contact with fewer to draw on could have another barrier", "at electron barriers under 0.11 eV the Fermi level is inside r²SCAN's own conduction band, whose electrons may hold the barrier up", "the search could add or remove atoms at the chemical potentials given, as if from a reservoir, and the interface energy includes what that gained; had the two crystals been their only source, with pure elements left over, the same cells would give 1.54 J/m², or less if those elements reacted in turn"]}, "run_times": ["structure search with the learned potential PET-MAD (195 atoms): 1,053 s on 16 vCPUs (AMD EPYC).", "r²SCAN relaxation in our DFT code (195 atoms): 236 s on 60 vCPUs (AMD EPYC).", "r²SCAN single point in our DFT code (195 atoms): 748 s on 60 vCPUs (Intel Xeon)."]}